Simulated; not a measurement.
{"material": "amorphous SiO₂/largely crystalline HfO₂ with an oxide layer of 75% Nb and 25% Sc", "family": "dipole layers between amorphous silica and largely crystalline hafnia", "design": {"dopant": "Sc", "codopant": "Nb", "share": 75}, "added_cations_1e14_per_cm2": {"Nb": 5.44, "Sc": 1.81}, "method": "Learned potentials made this structure. NEP89 quenched the two films, and PET-MAD relaxed them, and then, with every mass set to 25 u, melted the middle of the stack at 5000 K, held it at 3200 K for 4.5 ps, cooled it to 1400 K in 9 ps and then to 100 K, and relaxed it. r²SCAN at 500 eV (PAW, Γ point, dipole correction) then relaxed it for up to 12 steps, towards 0.12 eV/Å. Atoms tagged 0 stayed where the potentials put them, and those tagged 2 moved as one body. The undoped stacks' and crystalline oxides' values were calculated beforehand in the DFT code, with the same PAW files. A threshold shift is the vacuum step of a blank, which is the same stack with a layer of HfO₂, less this stack's.", "check_against_measurements": "This method missed its check: for six elements, differences between mean shifts were 0.32 V off, where 0.25 was allowed and predicting no change gives 0.44. That supports a large change's direction, and not its size. The other quantities are unchecked. No measured shift was compared for Nb. Measured with Sc alone, in other stacks: −0.05 V for a whole film of its oxide, with fixed charge taken out (Adachi et al., ECS Transactions 11(4), 157, 2007).", "limits": "There is no silicon channel, gate metal or fixed charge, and the layer was put at the interface by hand. The potentials have no explicit long-range electrostatics. PET-MAD's energies favour large dipoles more than r²SCAN's do, so it probably exaggerates differences between layers. The slab's free faces can set its gap. The melt's height is fixed by an assumed volume for each oxide, which the added thickness mostly repeats.", "note": "This is one small glass. Its step scatters from glass to glass by 0.6 to 1.2 V, depending on the layer, so only the mean of many is a prediction. A state's shares are as the DFT code divides it among the atoms, and another division would give other shares.", "zero_of_the_shifts": "The blank only adds HfO₂ to HfO₂, which should shift nothing, yet its vacuum step lies 0.26 ± 0.05 V from that of the stack with no layer, for an unknown cause. So the zero of these shifts is unsure by about that much, and those from the blank were mostly more negative than the measured ones. This layer's mean shift is negative from the blank and positive from the stack with no layer, so the calculation doesn't show which way it moves a threshold.", "threshold_shift_of_all_cells_V": {"mean": -0.205, "standard_error": 0.066, "cells": 126, "mean_from_the_stack_with_no_layer": 0.056}, "r2SCAN": {"vacuum_step_hafnia_less_silica_eV": -0.736, "slab_gap_eV": 3.054, "highest_filled_state_shares": {"O": 0.96, "Si": 0.0, "Hf": 0.03, "Nb": 0.01, "Sc": 0.01}, "lowest_empty_state_shares": {"O": 0.35, "Si": 0.02, "Hf": 0.0, "Nb": 0.63, "Sc": 0.0}, "threshold_shift_V": -0.409, "largest_force_left_eV_per_angstrom": 0.101, "dopants": {"Nb": {"effective_coordination_number": 4.21, "oxygen_bond_angstrom": 1.882, "share_of_its_oxygens_on_Si": 0.38, "share_of_its_oxygens_on_Hf": 0.5}, "Sc": {"effective_coordination_number": 4.78, "oxygen_bond_angstrom": 2.07, "share_of_its_oxygens_on_Si": 0.56, "share_of_its_oxygens_on_Hf": 0.33}}, "Si_O_Si_bridges": 39, "oxygens_on_one_Si": 18, "O_O_bonds": 0}, "structure_from_the_learned_potentials": {"cell_angstrom": [10.5, 10.5, 30.0], "elements": "O O O O O O O O O Si O O Si Si O Si Si Si O O O O O O O Si O O O O O Si O O O O O O O O O O Si Si Si O Si O O O Si O O O Si Si O O Si Si Si O Si O Si Si O O Si O Si Si O Hf O O Hf Hf Hf O O Hf Hf O O O O Hf O O O O Hf Hf Hf Hf Hf O O O O Hf Hf O O O Hf O Hf O O O Hf Hf O O Hf O O Hf O Hf O O O Hf Hf O O O O O O Hf O O O O O O O O O O Nb O O O Sc Nb O O Nb O O Sc Nb O O Nb O O Nb O O O O O O O", "tags": "01101110110101000101001000100111001000011100110111111101000100000100111121112212122111121122111111222112222212221121222222121221111122122212111111111111111111111111111111", "positions_angstrom": [[2.528, 2.356, 8.036], [2.858, 7.842, 11.094], [9.653, 10.327, 11.206], [9.384, 2.866, 5.764], [2.457, 3.4, 12.48], [6.413, 7.6, 10.61], [0.315, 0.924, 13.345], [5.701, 1.542, 8.422], [3.939, 2.791, 10.394], [2.876, 6.748, 9.906], [9.777, 0.232, 6.033], [0.04, 6.605, 12.227], [1.121, 2.605, 8.81], [9.584, 0.07, 12.83], [4.651, 5.591, 5.494], [5.046, 5.304, 8.648], [5.757, 1.38, 6.809], [8.964, 9.472, 10.012], [10.267, 6.33, 7.849], [9.358, 9.253, 13.724], [6.161, 8.542, 8.151], [0.676, 4.146, 8.654], [2.712, 0.008, 11.738], [8.3, 8.687, 6.482], [2.06, 7.514, 8.634], [2.782, 2.344, 6.418], [8.957, 7.455, 18.652], [6.246, 7.569, 5.708], [6.214, 5.723, 7.616], [7.387, 9.894, 10.028], [9.208, 7.902, 10.345], [9.311, 6.525, 11.178], [2.756, 3.814, 5.73], [6.211, 10.37, 6.334], [6.407, 2.141, 10.907], [10.495, 1.789, 7.969], [9.468, 9.701, 8.488], [2.093, 6.323, 6.325], [4.251, 1.66, 6.196], [4.426, 8.97, 12.922], [1.414, 2.571, 10.389], [4.439, 6.524, 9.512], [6.706, 8.83, 6.654], [8.045, 3.649, 6.35], [3.637, 9.236, 11.496], [4.728, 9.552, 10.282], [3.29, 5.213, 6.312], [7.044, 8.472, 13.068], [8.236, 1.104, 13.035], [2.473, 5.202, 10.466], [2.549, 4.005, 14.034], [5.788, 4.089, 9.382], [7.674, 2.652, 17.151], [7.999, 6.213, 12.064], [1.117, 7.121, 7.363], [7.234, 3.501, 18.539], [1.428, 1.684, 5.769], [7.371, 4.934, 5.522], [9.78, 4.975, 8.615], [2.602, 3.606, 10.878], [6.162, 5.963, 6.011], [6.855, 2.518, 6.373], [9.676, 9.382, 6.917], [8.59, 4.231, 7.79], [10.389, 1.69, 6.337], [6.116, 8.919, 9.732], [3.717, 4.89, 7.842], [0.492, 8.458, 6.672], [4.726, 10.032, 14.119], [9.383, 5.294, 10.134], [5.393, 2.561, 9.69], [6.729, 7.226, 12.13], [3.511, 9.027, 24.506], [0.949, 3.632, 17.966], [5.258, 1.729, 15.907], [1.287, 4.979, 14.337], [1.762, 2.626, 24.076], [1.763, 7.875, 24.074], [7.847, 8.557, 14.904], [7.014, 6.586, 24.442], [9.786, 2.126, 18.734], [3.511, 5.211, 22.976], [5.262, 7.874, 24.074], [2.955, 3.298, 17.518], [5.69, 3.805, 18.231], [8.302, 10.474, 16.024], [7.174, 6.493, 14.775], [0.016, 10.461, 22.975], [1.433, 0.074, 18.847], [6.894, 8.163, 17.11], [0.01, 3.777, 24.5], [5.261, 9.341, 22.686], [1.877, 1.383, 20.41], [5.218, 1.08, 19.961], [5.216, 7.032, 20.497], [7.345, 9.053, 18.964], [3.928, 4.207, 19.064], [0.202, 9.108, 16.834], [0.013, 6.587, 24.442], [3.513, 1.337, 24.448], [1.763, 4.09, 22.684], [3.062, 9.306, 18.952], [10.358, 0.443, 17.542], [8.764, 9.345, 22.682], [1.764, 1.364, 22.494], [8.765, 6.616, 22.488], [8.762, 2.624, 24.069], [0.013, 9.028, 24.5], [8.783, 1.226, 20.28], [7.009, 3.775, 24.495], [5.259, 1.362, 22.488], [7.013, 1.335, 24.439], [8.506, 6.102, 20.248], [1.849, 6.424, 20.297], [5.262, 6.613, 22.491], [6.769, 5.376, 20.905], [5.26, 2.625, 24.069], [8.762, 4.094, 22.681], [8.768, 1.365, 22.486], [0.012, 5.21, 22.974], [1.765, 6.612, 22.491], [7.012, 10.459, 22.973], [0.081, 0.551, 20.963], [3.512, 3.778, 24.502], [2.205, 5.271, 18.751], [7.011, 5.21, 22.974], [3.512, 10.46, 22.98], [10.463, 5.688, 20.771], [3.532, 0.058, 20.785], [5.907, 9.612, 15.161], [3.978, 2.598, 20.264], [7.005, 0.037, 20.733], [1.765, 9.339, 22.682], [8.764, 7.877, 24.07], [5.245, 8.742, 19.16], [3.512, 6.586, 24.446], [0.012, 1.336, 24.446], [5.26, 4.092, 22.68], [1.291, 7.77, 18.812], [7.013, 9.026, 24.499], [7.136, 2.452, 19.818], [6.439, 0.381, 18.234], [3.665, 5.413, 20.842], [3.284, 7.906, 20.456], [5.087, 7.475, 17.23], [1.001, 1.874, 16.79], [8.268, 4.697, 18.818], [2.531, 2.588, 14.774], [2.199, 1.12, 13.279], [10.423, 7.342, 17.483], [1.381, 3.141, 19.826], [5.507, 6.267, 12.688], [6.823, 1.075, 16.577], [5.337, 0.888, 13.266], [4.92, 6.207, 18.642], [3.245, 1.597, 16.464], [5.786, 5.378, 14.296], [3.536, 8.47, 17.16], [4.927, 6.276, 15.864], [0.447, 6.716, 14.109], [6.577, 3.616, 13.709], [9.631, 7.208, 15.477], [6.67, 2.01, 12.74], [8.984, 10.197, 18.956], [3.982, 4.68, 14.19], [7.2, 7.746, 20.439], [1.741, 7.797, 14.316], [0.208, 5.48, 17.272], [3.344, 0.102, 14.756], [3.923, 0.63, 18.343]]}, "structure_after_r2SCAN": {"cell_angstrom": [10.5, 10.5, 30.0], "elements": "O O O O O O O O O Si O O Si Si O Si Si Si O O O O O O O Si O O O O O Si O O O O O O O O O O Si Si Si O Si O O O Si O O O Si Si O O Si Si Si O Si O Si Si O O Si O Si Si O Hf O O Hf Hf Hf O O Hf Hf O O O O Hf O O O O Hf Hf Hf Hf Hf O O O O Hf Hf O O O Hf O Hf O O O Hf Hf O O Hf O O Hf O Hf O O O Hf Hf O O O O O O Hf O O O O O O O O O O Nb O O O Sc Nb O O Nb O O Sc Nb O O Nb O O Nb O O O O O O O", "tags": "01101110110101000101001000100111001000011100110111111101000100000100111121112212122111121122111111222112222212221121222222121221111122122212111111111111111111111111111111", "positions_angstrom": [[2.528, 2.356, 8.036], [2.846, 7.797, 11.097], [9.763, 10.21, 11.19], [9.384, 2.866, 5.764], [2.405, 3.298, 12.466], [6.505, 7.474, 10.586], [0.343, 0.691, 13.419], [5.701, 1.542, 8.422], [3.961, 2.739, 10.421], [2.872, 6.716, 9.905], [9.777, 0.232, 6.033], [0.232, 6.531, 12.08], [1.121, 2.605, 8.81], [9.662, -0.182, 12.826], [4.651, 5.591, 5.494], [5.046, 5.304, 8.648], [5.757, 1.38, 6.809], [9.014, 9.399, 10.007], [10.267, 6.33, 7.849], [9.489, 8.902, 13.601], [6.161, 8.542, 8.151], [0.676, 4.146, 8.654], [2.79, -0.044, 11.75], [8.3, 8.687, 6.482], [2.06, 7.514, 8.634], [2.782, 2.344, 6.418], [8.915, 7.016, 18.609], [6.246, 7.569, 5.708], [6.214, 5.723, 7.616], [7.434, 9.796, 10.081], [9.285, 7.83, 10.275], [9.42, 6.485, 11.152], [2.756, 3.814, 5.73], [6.211, 10.37, 6.334], [6.458, 2.085, 10.88], [10.495, 1.789, 7.969], [9.468, 9.701, 8.488], [2.093, 6.323, 6.325], [4.251, 1.66, 6.196], [4.456, 8.833, 12.919], [1.418, 2.532, 10.376], [4.441, 6.529, 9.503], [6.706, 8.83, 6.654], [8.045, 3.649, 6.35], [3.671, 9.153, 11.51], [4.784, 9.441, 10.317], [3.29, 5.213, 6.312], [7.048, 8.374, 13.065], [8.269, 0.785, 13.039], [2.507, 5.148, 10.454], [2.607, 3.91, 14.004], [5.774, 4.082, 9.389], [7.706, 2.127, 17.16], [8.168, 6.222, 12.122], [1.117, 7.121, 7.363], [7.214, 3.001, 18.504], [1.428, 1.684, 5.769], [7.371, 4.934, 5.522], [9.78, 4.975, 8.615], [2.614, 3.552, 10.882], [6.162, 5.963, 6.011], [6.855, 2.518, 6.373], [9.676, 9.382, 6.917], [8.59, 4.231, 7.79], [10.389, 1.69, 6.337], [6.166, 8.82, 9.756], [3.717, 4.89, 7.842], [0.492, 8.458, 6.672], [4.771, 9.913, 14.09], [9.367, 5.237, 10.13], [5.411, 2.545, 9.704], [6.806, 7.111, 12.123], [3.477, 8.494, 24.469], [0.95, 3.219, 17.972], [5.262, 1.451, 15.95], [1.452, 5.015, 14.288], [1.728, 2.094, 24.038], [1.729, 7.343, 24.036], [7.937, 8.297, 14.858], [6.98, 6.054, 24.405], [9.893, 1.705, 18.819], [3.477, 4.679, 22.938], [5.228, 7.342, 24.037], [2.952, 2.921, 17.488], [5.663, 3.292, 18.229], [8.383, 10.076, 15.996], [7.233, 6.299, 14.706], [-0.018, 9.929, 22.938], [1.405, -0.394, 18.807], [6.841, 7.797, 17.043], [-0.024, 3.244, 24.462], [5.227, 8.809, 22.649], [1.841, 0.883, 20.367], [5.196, 0.578, 19.914], [5.188, 6.561, 20.485], [7.327, 8.598, 18.944], [3.904, 3.723, 19.078], [0.255, 8.706, 16.84], [-0.021, 6.055, 24.405], [3.48, 0.804, 24.411], [1.729, 3.558, 22.647], [3.02, 8.826, 18.886], [10.345, 0.03, 17.496], [8.731, 8.813, 22.645], [1.73, 0.832, 22.457], [8.732, 6.084, 22.45], [8.728, 2.092, 24.031], [-0.021, 8.496, 24.462], [8.782, 0.75, 20.259], [6.976, 3.243, 24.458], [5.225, 0.83, 22.451], [6.98, 0.803, 24.402], [8.469, 5.616, 20.198], [1.812, 5.954, 20.267], [5.228, 6.081, 22.453], [6.748, 4.876, 20.867], [5.227, 2.093, 24.032], [8.728, 3.561, 22.643], [8.734, 0.833, 22.449], [-0.022, 4.678, 22.936], [1.731, 6.08, 22.453], [6.979, 9.926, 22.936], [0.059, 0.013, 20.928], [3.478, 3.246, 24.464], [2.2, 4.862, 18.702], [6.977, 4.678, 22.936], [3.478, 9.928, 22.942], [10.426, 5.179, 20.712], [3.481, -0.44, 20.725], [5.964, 9.506, 15.132], [4.035, 2.1, 20.245], [6.993, -0.473, 20.684], [1.731, 8.807, 22.645], [8.73, 7.345, 24.033], [5.224, 8.262, 19.118], [3.478, 6.053, 24.408], [-0.021, 0.804, 24.408], [5.226, 3.559, 22.642], [1.234, 7.321, 18.812], [6.979, 8.494, 24.462], [7.148, 1.956, 19.787], [6.382, -0.096, 18.172], [3.624, 4.927, 20.819], [3.263, 7.418, 20.394], [5.103, 6.987, 17.252], [1.006, 1.478, 16.766], [8.233, 4.224, 18.759], [2.535, 2.507, 14.778], [2.211, 1.038, 13.289], [10.396, 6.928, 17.456], [1.566, 2.707, 19.789], [5.634, 6.079, 12.622], [6.769, 0.598, 16.521], [5.375, 0.764, 13.233], [4.952, 5.707, 18.648], [3.244, 1.275, 16.446], [5.902, 5.125, 14.217], [3.536, 7.942, 17.115], [5.079, 5.759, 15.887], [0.531, 6.71, 13.989], [6.764, 3.386, 13.672], [9.692, 6.941, 15.406], [6.772, 1.799, 12.696], [8.935, 9.792, 18.868], [4.106, 4.465, 13.986], [7.164, 7.256, 20.398], [1.785, 7.824, 14.238], [0.18, 5.081, 17.246], [3.374, -0.037, 14.702], [3.868, 0.168, 18.282]]}, "run_times": ["melt and quench of 2 cells with the learned potential PET-MAD, 64 runs (170 atoms): 2,147 to 6,907 s each on 4 vCPUs (AMD EPYC, Intel Xeon).", "r²SCAN relaxation, 126 runs (170 atoms): 148 to 974 s each on 16 vCPUs (AMD EPYC, Intel Xeon).", "HSE06 single point, 4 runs (170 atoms): 543 to 800 s each on 16 vCPUs (AMD EPYC, Intel Xeon)."]}